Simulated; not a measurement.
{"formula": "Li3Pa2ZrSe6", "space_group": "C2/m", "property": "relaxed structure and formation energy", "method": {"name": "r²SCAN", "program": "dft", "known_error": "On compounds of Pa to Cm in our tests, with or without rVV10, it missed over 50 measured formation enthalpies by 0.07 to 0.08 eV per atom and 147 volumes by 2.2% on average. Its competing phases and elements may have used any of our builds. Put on one zero, their energies agreed within 0.13 meV per atom in nine of ten, but about one magnetic run in fifty ended in another state."}, "notes": ["A learned potential took the relaxation's first steps, and DFT finished it. No distortion of lower symmetry was looked for, except any that an order of spins or orbitals brings, so the crystal may be unstable against one.", "The values with spin–orbit coupling rest on a further run, with no atom moved and the spins started along c. All the others leave it out. With Pa to Cm we haven't tested the coupling's effect on the formation energy against measurement, and it can differ much between functionals and between programs.", "The hull is built from a list of measured and predicted phases of these elements, in the same method. Most of those were relaxed by a learned potential and then loosely by DFT, which in a few left the potential's cell as it was.", "In our tests the cohesive energies of 22 transition metals missed by 0.4 eV per atom on average, and a compound carries its elements' errors in proportion.", "In our tests the cohesive energies of Th to Cm missed by up to 1 eV per atom.", "The states at the Fermi level are averaged over about 0.1 eV.", "A label such as Li1 counts that element's sites, in the structure's order.", "Our list of phases has no other structure of this formula, so none was compared.", "Few compounds of Pa have been made, so a missing competing phase is likelier than usual.", "A partly filled 5f shell has several states in r²SCAN, and a calculation can end in one that is up to 0.1 eV per atom above the lowest, with another gap and another ranking of the magnetic orders. In our tests, r²SCAN's volumes for metals with moments on uranium, plutonium or americium ran from 6% too small to 15% too large.", "Protactinium has no stable isotope, so this crystal is radioactive.", "DFT can miss strong correlation in the 5f bands of protactinium, so the real states at the Fermi level may be quite different.", "r²SCAN can give a metal moments that are too large, or that the real one lacks, and can choose the wrong order."], "caution": "Some of these results are doubtful; see the notes after them.", "structure": {"cell": {"a": 17.619, "b": 3.917, "c": 8.142, "beta": 106.65}, "sites": [["Li", "2a", 0, 0, 0], ["Li", "4i", 0.3374, 0, 0.6625], ["Pa", "4i", 0.327, 0, 0.1524], ["Zr", "2c", 0, 0, 0.5], ["Se", "4i", 0.1562, 0, 0.1012], ["Se", "4i", 0.1635, 0, 0.5772], ["Se", "4i", 0.5009, 0, 0.7393]], "relaxed_in": "r²SCAN", "before_relaxation": {"source": "a calculated one from the Alexandria database", "space_group": "C2/m", "cell": {"a": 17.542, "b": 3.9, "c": 8.104, "beta": 106.66}, "sites": [["Li", "2a", 0, 0, 0], ["Li", "4i", 0.3334, 0, 0.6721], ["Pa", "4i", 0.3372, 0, 0.1782], ["Zr", "2c", 0, 0, 0.5], ["Se", "4i", 0.1635, 0, 0.0879], ["Se", "4i", 0.1655, 0, 0.5642], ["Se", "4i", 0.4946, 0, 0.7431]]}}, "values": {"formation_energy_eV_per_atom": -1.513, "energy_above_hull_meV_per_atom": 38, "cohesive_energy_eV_per_atom": 4.71, "band_gap_eV": 0.0, "states_at_fermi_level_per_eV_per_atom": 0.39, "unenhanced_sommerfeld_coefficient_mJ_per_K2_per_mol_of_atoms": 0.91, "density_g_per_cm3": 6.46, "volume_Å3_per_atom": 22.43, "magnetic_order": "antiferromagnetic", "kind_of_order_is_decided_in_this_method": true, "net_moment_μB_per_formula_unit": 0.0, "formation_energy_with_spin_orbit_eV_per_atom": -1.51, "band_gap_with_spin_orbit_eV": 0.0, "states_at_fermi_level_with_spin_orbit_per_eV_per_atom": 0.46, "dimensions_of_bonding": 3, "is_polar": false, "nearest_neighbours_Å": {"Li–Se": 2.64, "Zr–Se": 2.76, "Pa–Se": 2.91}, "neighbours": {"Li1": "6 Se (2 at 2.64 and 4 at 2.89 Å) [LiSe₆ octahedron, angles 85 to 95°]", "Li2": "6 Se at 2.73 to 2.94 Å [LiSe₆ octahedron]", "Pa": "6 Se (1 at 2.91 and 5 at 2.92 Å) and 2 Pa at 3.67 Å [PaSe₆ octahedron, angles 84 to 102°]", "Zr": "6 Se (4 at 2.76 and 2 at 2.77 Å) [ZrSe₆ octahedron]", "Se1": "3 Li (1 at 2.64 and 2 at 2.73 Å) and 3 Pa at 2.92 Å", "Se2": "3 Li (2 at 2.76 and 1 at 2.94 Å), 1 Zr at 2.77 Å and 2 Pa at 2.92 Å", "Se3": "2 Zr at 2.76 Å, 3 Li (1 at 2.77 and 2 at 2.89 Å) and 1 Pa at 2.91 Å"}, "shortest_distances_of_other_pairs_Å": {"Li–Li": 3.88, "Zr–Zr": 3.92, "Li–Zr": 4.0}, "lowest_mixture_of_other_formulas": [{"formula": "Li2PaSe3", "space_group": "Fddd", "share_of_atoms": 0.5, "formation_energy_eV_per_atom": -1.561, "structure_is_by_analogy": true}, {"formula": "Pa2Se3", "space_group": "Pnma", "share_of_atoms": 0.208, "formation_energy_eV_per_atom": -1.596, "structure_is_by_analogy": true}, {"formula": "ZrSe", "space_group": "P-6m2", "share_of_atoms": 0.167, "formation_energy_eV_per_atom": -1.554, "structure_is_from": "the Materials Project"}, {"formula": "Li2Se", "space_group": "Fm-3m", "share_of_atoms": 0.125, "formation_energy_eV_per_atom": -1.429, "structure_is_from": "the Materials Project"}], "energy_above_that_mixture_meV_per_atom": 38}, "notes_on_the_results": {"notes": ["Through its 6 Se, Li1 shares edges with 6 Li, 4 Pa and 2 Zr, and corners with 2 Pa and 4 Zr. Through its 6 Se, Li2 shares edges with 6 Li, 4 Pa and 2 Zr, and corners with 5 Pa and 1 Zr. Through its 6 Se, Pa shares edges with 6 Li, 4 Pa and 2 Zr, and corners with 6 Li. Through its 6 Se, Zr shares edges with 6 Li, 4 Pa and 2 Zr, and corners with 6 Li.", "The formation energy is relative to bcc Li, tetragonal Pa, ω-Zr (lower in r²SCAN than its usual form) and trigonal Se.", "The moments on protactinium are the spins alone, without the orbital moment, which opposes the spin and is usually as large or larger. The real moments on protactinium, and their order, may be quite different, and in many such metals they vanish."]}, "run_times": {"relaxation_and_ground_state": ["The learned potential PET-MAD, first guess at the structure, which DFT may not use (12 atoms): 18 s on 4 vCPUs (AMD EPYC).", "r²SCAN single point, 2 runs (12 atoms): 22 s (160 k-points, light settings) and 27 s (36 k-points, spin-polarised) on 4 vCPUs (Intel Xeon).", "r²SCAN single point, 18 runs (spin-polarised): from 16 s (12 atoms, 160 k-points, light settings) to 1.7 min (24 atoms, 225 k-points) on 16 vCPUs, summing to 14 min.", "r²SCAN relaxation, 2 runs (spin-polarised): 91 s (12 atoms, 160 k-points, 9 steps) and 2.9 min (24 atoms, 225 k-points, 4 steps) on 16 vCPUs (Intel Xeon).", "r²SCAN single point with band energies (24 atoms, 225 k-points, bands at 131 k-points, spin-polarised): 4.0 min on 16 vCPUs (Intel Xeon).", "r²SCAN single point with density of states (24 atoms, 48 k-points, 384-point k-mesh for the density of states, spin-polarised): 97 s on 16 vCPUs (Intel Xeon).", "r²SCAN+SOC single point with density of states (24 atoms, 48 k-points, 384-point k-mesh for the density of states): 4.6 min on 16 vCPUs (Intel Xeon).", "Together these used 7.7 vCPU-hours."]}}